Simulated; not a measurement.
{"formula": "Y4Mo2Al3C3", "space_group": "C2/c", "property": "Bader charges", "method": {"name": "r²SCAN, with Bader's analysis of the density", "program": "our DFT code", "known_error": "In our tests on over 100 crystals, our DFT code's and VASP's mean charges of an element differed by 0.01 e in the median, and by about 0.3 e at most, in perchlorates, where our DFT code's match a calculation with all the electrons."}, "notes": ["Sites are numbered by element in the order of the structure's list, and are given only where an element's atoms differ by 0.05 e or more.", "A Bader charge is not an oxidation state: in a salt it's usually smaller, and in an alloy it also counts how the atoms share the space.", "Our own script averages the atoms' charges, and gives any maximum of the density on a bond between two like atoms of a non-metal or metalloid to those atoms.", "Electrons between the atoms, as in an electride, count as an atom's unless the density has a maximum there."], "values": {"mean_charges_e": {"Y": 1.62, "Mo": 0.61, "Al": -0.74, "C": -1.82}, "charges_of_unlike_sites_e": {"Al1": -0.79, "Al2": -0.71}, "mean_basin_volumes_Å3": {"Y": 15.2, "Mo": 17.4, "Al": 24.6, "C": 14.5}}, "structure": {"cell": {"a": 10.215, "b": 5.987, "c": 14.397, "beta": 104.58}, "sites": [["Y", "8f", 0.1184, 0.0716, 0.101], ["Y", "8f", 0.2087, 0.0907, 0.3988], ["Mo", "8f", 0.063, 0.4123, 0.929], ["Al", "4e", 0, 0.8289, 0.25], ["Al", "8f", 0.1244, 0.4577, 0.2462], ["C", "4c", 0.25, 0.25, 0], ["C", "8f", 0.0741, 0.2769, 0.4999]], "relaxed_in": "r²SCAN", "starting_structure": "a calculated one from the Open Quantum Materials Database"}, "ground_state": {"method": "r²SCAN", "program": "our DFT code", "energy_above_hull_meV_per_atom": 76, "magnetic_order": "none"}, "run_times": {"this_property": ["Our DFT code, r²SCAN single point with Bader charges (24 atoms, 243 k-points): 42 s on 16 vCPUs (Intel Xeon)."]}}